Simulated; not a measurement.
{"formula": "YRhPt2Si2", "space_group": "P-3m1", "property": "Bader charges", "method": {"name": "r²SCAN, with Bader's analysis of the density", "program": "our DFT code", "known_error": "In our tests on over 100 crystals, our DFT code's and VASP's mean charges of an element differed by 0.01 e in the median, and by about 0.3 e at most, in perchlorates, where our DFT code's match a calculation with all the electrons."}, "notes": ["A Bader charge is not an oxidation state: in a salt it's usually smaller, and in an alloy it also counts how the atoms share the space.", "Our own script averages the atoms' charges, and gives any maximum of the density on a bond between two like atoms of a non-metal or metalloid to those atoms.", "Electrons between the atoms, as in an electride, count as an atom's unless the density has a maximum there.", "The values leave out spin–orbit coupling."], "structure": {"cell": {"a": 4.131, "c": 6.75}, "sites": [["Y", "1a", 0, 0, 0], ["Rh", "1b", 0, 0, 0.5], ["Pt", "2d", "1/3", "2/3", 0.2868], ["Si", "2d", "1/3", "2/3", 0.6721]], "relaxed_in": "r²SCAN", "starting_structure": "a calculated one from the Alexandria database"}, "values": {"mean_charges_e": {"Y": 1.88, "Rh": -0.29, "Pt": -1.87, "Si": 1.07}, "mean_basin_volumes_Å3": {"Y": 14.7, "Rh": 15.0, "Pt": 24.0, "Si": 10.9}}, "ground_state": {"method": "r²SCAN", "program": "our DFT code", "energy_above_hull_meV_per_atom": 57, "magnetic_order": "none"}, "run_times": {"this_property": ["Our DFT code, r²SCAN single point with Bader charges (6 atoms, 1,125 k-points): 17 s on 4 vCPUs (AMD EPYC)."]}}